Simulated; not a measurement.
{"material": "ScPt on 6H-SiC(000-1)", "family": "contacts to silicon carbide", "design": {"semiconductor": "6H-SiC", "face": "(000-1)", "contact": "ScPt"}, "name": "ScPt on 6H-SiC(000-1)", "semiconductor": "6H-SiC", "semiconductor_face": "(000-1)", "contact": "ScPt", "contact_structure": "relaxed from COD 1523662", "contact_space_group": "Pm-3m", "spin": "none, so any magnetic order is left out", "terminating_element": null, "segregated_element": null, "method": "Periodic cells of alternating semiconductor and contact, each with two interfaces and its own orientation of the contact, which takes the strain. The learned potential PET-MAD chose each cell's endings and arrangement. Our DFT code then relaxed all but the semiconductor's middle in r²SCAN (PAW, 480 eV). A barrier joins r²SCAN's Fermi level to the bulk's HSE06 band edges through the electrostatic potential in that middle, with spin–orbit coupling in the valence edge. It is the named face's, and the interface energy is the mean of that face's and the opposite one's. The interface energy is against the bulk semiconductor and the strained contact, whose strain energy is the learned potential's, at the chemical potentials given, which are in the middle of any range that is left free, and against the pure element for any added atoms. That with no reservoir has each cell at the potentials that favour it least, of those that the two crystals allow. A relaxation has settled once its forces are under 0.12 eV/Å and the next step promises under 0.03 eV, or once they are under 0.35 eV/Å and two steps have gained under 0.03 eV.", "check_against_measurements": {"summary": "This method failed its comparison with measurements on such contacts. Against 8 published barriers of cleanly laid or reacted contacts on bare 6H-SiC, it was 0.39 eV off (root mean square), and 0.18 eV too high on average. Seven more, on oxygen-covered 3C-SiC, were 0.71 eV too low. Over all 15, the difference between two contacts was 0.51 eV off, which is worse than the 0.41 eV of predicting none, and had the right sign in only 12 of 23 pairs that differ by 0.2 eV or more. Most compounds, and interface energies, are unchecked. The calculated gaps are 0.11 to 0.14 eV under the measured ones in Hara's thesis (Kyoto University). So these values are this method's, and aren't known to be a real contact's.", "properties": {}}, "notes": ["on this polar face the barrier is rough, as the potential's slope in the semiconductor's middle is followed in a straight line to the face", "every interface is clean and at 0 K; the search lets the outer 3 to 4 Å of each crystal mix, which for a reactive metal can take up most or all of the contact, as that may be only 11 Å thick", "the search is short and can miss the lowest arrangement, and the barriers have no image lowering or band bending", "the k-mesh is shifted to leave out the zone's centre, so states at a band's very edge aren't sampled; a negative barrier means that the Fermi level lies in the band, and its size is rough", "VASP supplied the band edges' small steps from the k-mesh to the true extrema, and the spin–orbit shift", "the search could add or remove outer atoms, so the element that meets the contact needn't be the one that usually ends this face"], "electron_barrier_eV": 1.53, "hole_barrier_eV": 1.37, "hse06_band_gap_eV": 2.91, "interface_energy_J_per_m2": 1.46, "interface_energy_with_no_reservoir_J_per_m2": 2.05, "values_are": "means over the cells", "cells_without_a_result": 0, "barrier_standard_error_eV": 0.34, "barrier_standard_error_is": "from these cells' scatter", "chemical_potentials_against_the_elements_eV": {"Si": -0.36, "C": -0.36, "Sc": -1.32, "Pt": -1.32}, "cells": [{"contact_face": "(111)", "contact_strains_percent": [1.2, 1.2], "area_angstrom2": 57.4, "formula": "C56Pt21Sc19Si64", "electron_barrier_eV": 1.19, "hole_barrier_eV": 1.72, "interface_energy_J_per_m2": 1.29, "rough_electron_barrier_at_the_opposite_face_eV": 1.1, "k_mesh": [4, 4, 1], "largest_force_eV_per_angstrom": 0.06, "relaxation_settled": true, "thickest_mixed_layer_angstrom": 0.3, "contact_atoms": 40, "contact_atoms_over_3.6_angstrom_from_the_semiconductors": 23, "structure_from_the_learned_potential": {"lattice_angstrom": [[6.153, 5.329, 0.0], [-7.692, 2.664, 0.0], [-0.83, -1.034, 35.209]], "species": ["Sc", "Sc", "Sc", "Pt", "Pt", "Pt", "Sc", "Sc", "Sc", "Si", "Pt", "Si", "Pt", "Pt", "Si", "Si", "Si", "Si", "Si", "Si", "Si", "C", "C", "C", "C", "C", "C", "C", "Si", "Si", "Si", "Si", "Si", "Si", "Si", "C", "C", "C", "C", "C", "C", "C", "Si", "Si", "Si", "Si", "Si", "Si", "Si", "C", "C", "C", "C", "C", "C", "C", "Si", "Si", "Si", "Si", "Si", "Si", "Si", "C", "C", "C", "C", "C", "C", "C", "Si", "Si", "Si", "Si", "Si", "Si", "Si", "C", "C", "C", "C", "C", "C", "C", "Si", "Si", "Si", "Si", "Si", "Si", "Si", "C", "C", "C", "C", "C", "C", "C", "Si", "Si", "Si", "Si", "Si", "Si", "Si", "C", "C", "C", "C", "C", "C", "C", "Si", "Si", "Si", "Si", "Si", "Si", "Si", "C", "C", "C", "C", "C", "C", "C", "Si", "Si", "Si", "Si", "Si", "Si", "Sc", "Pt", "Pt", "Pt", "Sc", "Sc", "Sc", "Pt", "Pt", "Pt", "Sc", "Sc", "Sc", "Pt", "Pt", "Pt", "Sc", "Sc", "Sc", "Pt", "Pt", "Pt", "Sc", "Sc", "Sc", "Pt", "Pt", "Pt"], "cartesian_positions_angstrom": [[-4.842, 3.682, -15.607], [-0.009, 4.857, -15.334], [4.758, 5.603, -15.315], [2.359, 6.638, -14.902], [-2.722, 5.532, -14.876], [0.681, 2.357, -14.684], [-2.573, 3.252, -13.257], [2.768, 3.357, -13.234], [-1.492, 6.56, -12.731], [1.452, 6.12, -12.826], [-5.466, 3.106, -12.564], [-0.097, 1.562, -12.594], [0.05, 4.205, -12.497], [3.856, 5.799, -12.483], [-4.65, 4.353, -10.524], [-1.455, 4.423, -10.483], [4.52, 4.538, -10.461], [-3.024, 1.674, -10.407], [0.084, 7.23, -10.404], [1.432, 4.435, -10.391], [0.009, 1.776, -10.248], [-1.537, 6.267, -9.959], [-3.047, 3.526, -9.906], [3.031, 3.525, -9.89], [1.535, 6.215, -9.764], [-6.133, 3.59, -9.643], [-0.023, 3.547, -9.638], [-1.522, 0.883, -9.628], [-3.061, 3.543, -7.939], [-1.539, 6.241, -7.95], [3.057, 3.539, -7.932], [1.54, 6.217, -7.869], [-6.14, 3.562, -7.801], [-1.538, 0.885, -7.792], [-0.009, 3.558, -7.794], [-3.074, 5.331, -7.335], [-0.018, 5.354, -7.263], [-4.588, 2.667, -7.257], [3.065, 5.305, -7.256], [-1.53, 7.981, -7.232], [1.545, 2.676, -7.22], [-1.553, 2.671, -7.222], [-4.6, 2.666, -5.352], [-3.074, 5.33, -5.386], [-1.546, 2.67, -5.336], [-0.007, 5.342, -5.355], [0.003, -0.01, -5.34], [1.547, 2.67, -5.335], [3.071, 5.317, -5.352], [-6.148, 3.55, -4.723], [3.088, 3.548, -4.723], [-3.077, 3.564, -4.723], [-1.545, 6.212, -4.724], [-1.542, 0.885, -4.724], [0.001, 3.56, -4.723], [1.539, 6.218, -4.725], [-6.153, 3.553, -2.831], [3.077, 3.553, -2.831], [-3.077, 3.553, -2.831], [-1.538, 6.217, -2.831], [-1.538, 0.888, -2.831], [0.0, 3.553, -2.831], [1.538, 6.217, -2.831], [0.0, 1.776, -2.204], [1.538, 4.441, -2.204], [-4.615, 4.441, -2.204], [4.615, 4.441, -2.204], [-3.077, 1.776, -2.204], [-1.538, 4.441, -2.204], [0.0, 7.105, -2.204], [0.0, 1.776, -0.317], [1.538, 4.441, -0.317], [-4.615, 4.441, -0.317], [4.615, 4.441, -0.317], [-3.077, 1.776, -0.317], [-1.538, 4.441, -0.317], [0.0, 7.105, -0.317], [-4.615, 2.664, 0.307], [-3.077, 5.329, 0.307], [-1.538, 2.664, 0.307], [0.0, 5.329, 0.307], [0.0, 0.0, 0.307], [1.538, 2.664, 0.307], [3.077, 5.329, 0.307], [-4.615, 2.664, 2.2], [-3.077, 5.329, 2.2], [-1.538, 2.664, 2.2], [0.0, 5.329, 2.2], [0.0, 0.0, 2.2], [1.538, 2.664, 2.2], [3.077, 5.329, 2.2], [0.0, 1.776, 2.831], [1.538, 4.441, 2.831], [-4.615, 4.441, 2.831], [4.615, 4.441, 2.831], [-3.077, 1.776, 2.831], [-1.538, 4.441, 2.831], [0.0, 7.105, 2.831], [0.004, 1.782, 4.726], [1.543, 4.432, 4.726], [-4.623, 4.439, 4.726], [4.61, 4.429, 4.716], [-3.076, 1.775, 4.696], [-1.527, 4.44, 4.716], [-0.006, 7.113, 4.716], [-6.162, 3.55, 5.386], [3.082, 3.543, 5.385], [-3.071, 3.549, 5.315], [-1.538, 6.215, 5.35], [-1.542, 0.882, 5.314], [0.004, 3.559, 5.384], [1.537, 6.221, 5.315], [-1.558, 0.876, 7.174], [1.538, 6.234, 7.175], [-3.06, 3.538, 7.176], [-1.539, 6.214, 7.233], [0.031, 3.554, 7.302], [-6.175, 3.573, 7.305], [3.066, 3.518, 7.303], [-1.54, 2.639, 7.821], [-4.594, 2.67, 7.823], [3.058, 5.338, 7.819], [-3.032, 5.276, 7.872], [0.019, 5.385, 7.869], [6.087, 5.313, 7.871], [1.538, 2.661, 7.949], [-1.704, 2.356, 9.677], [2.9, 5.625, 9.672], [-4.26, 2.663, 9.678], [5.753, 5.32, 9.75], [-2.857, 5.009, 9.75], [0.178, 5.661, 9.744], [1.549, 2.657, 10.193], [3.958, 4.108, 11.09], [-0.9, 4.024, 11.093], [-6.124, 2.511, 11.072], [-3.614, 4.059, 12.15], [1.393, 5.525, 12.155], [-0.813, 1.125, 12.195], [1.55, 2.757, 12.896], [-1.542, 6.212, 12.972], [-3.058, 1.794, 13.624], [-0.947, 3.651, 14.026], [-5.78, 2.716, 13.956], [3.642, 4.365, 14.019], [-0.569, 0.922, 15.047], [1.033, 5.395, 14.952], [-3.624, 4.417, 14.928], [-1.557, 6.229, 15.779], [1.561, 2.708, 15.878], [-3.048, 1.811, 16.171], [-0.914, 3.59, 16.959], [-5.757, 2.68, 16.75], [3.622, 4.453, 16.952], [-0.433, 0.989, 17.848], [1.096, 5.368, 17.735], [-3.571, 4.48, 17.703], [-1.54, 6.207, 18.463], [1.694, 2.806, 18.774], [-2.833, 1.975, 18.908]]}, "structure_relaxed_in_r2scan": {"lattice_angstrom": [[6.153, 5.329, 0.0], [-7.692, 2.664, 0.0], [-0.902, -1.1, 35.195]], "species": ["Sc", "Sc", "Sc", "Pt", "Pt", "Pt", "Sc", "Sc", "Sc", "Si", "Pt", "Si", "Pt", "Pt", "Si", "Si", "Si", "Si", "Si", "Si", "Si", "C", "C", "C", "C", "C", "C", "C", "Si", "Si", "Si", "Si", "Si", "Si", "Si", "C", "C", "C", "C", "C", "C", "C", "Si", "Si", "Si", "Si", "Si", "Si", "Si", "C", "C", "C", "C", "C", "C", "C", "Si", "Si", "Si", "Si", "Si", "Si", "Si", "C", "C", "C", "C", "C", "C", "C", "Si", "Si", "Si", "Si", "Si", "Si", "Si", "C", "C", "C", "C", "C", "C", "C", "Si", "Si", "Si", "Si", "Si", "Si", "Si", "C", "C", "C", "C", "C", "C", "C", "Si", "Si", "Si", "Si", "Si", "Si", "Si", "C", "C", "C", "C", "C", "C", "C", "Si", "Si", "Si", "Si", "Si", "Si", "Si", "C", "C", "C", "C", "C", "C", "C", "Si", "Si", "Si", "Si", "Si", "Si", "Sc", "Pt", "Pt", "Pt", "Sc", "Sc", "Sc", "Pt", "Pt", "Pt", "Sc", "Sc", "Sc", "Pt", "Pt", "Pt", "Sc", "Sc", "Sc", "Pt", "Pt", "Pt", "Sc", "Sc", "Sc", "Pt", "Pt", "Pt"], "cartesian_positions_angstrom": [[-4.784, 3.704, -15.585], [0.02, 4.842, -15.342], [4.772, 5.577, -15.325], [2.352, 6.627, -14.892], [-2.684, 5.486, -14.814], [0.71, 2.357, -14.715], [-2.541, 3.176, -13.248], [2.754, 3.324, -13.241], [-1.479, 6.547, -12.665], [1.505, 6.072, -12.808], [-5.424, 3.053, -12.577], [-0.04, 1.539, -12.632], [0.093, 4.187, -12.493], [3.924, 5.749, -12.52], [-4.653, 4.357, -10.524], [-1.483, 4.426, -10.491], [4.518, 4.526, -10.457], [-3.026, 1.684, -10.425], [0.086, 7.229, -10.394], [1.43, 4.441, -10.384], [0.003, 1.78, -10.269], [-1.537, 6.266, -9.948], [-3.065, 3.526, -9.885], [3.024, 3.532, -9.874], [1.539, 6.217, -9.75], [-6.146, 3.596, -9.646], [-0.032, 3.548, -9.648], [-1.523, 0.889, -9.639], [-3.069, 3.541, -7.936], [-1.538, 6.243, -7.952], [3.05, 3.542, -7.925], [1.538, 6.22, -7.866], [-6.148, 3.568, -7.808], [-1.541, 0.889, -7.803], [-0.016, 3.559, -7.803], [-3.077, 5.333, -7.329], [-0.018, 5.352, -7.256], [-4.599, 2.669, -7.245], [3.065, 5.311, -7.246], [-1.535, 7.985, -7.23], [1.537, 2.679, -7.212], [-1.556, 2.672, -7.216], [-4.605, 2.667, -5.351], [-3.077, 5.331, -5.384], [-1.549, 2.67, -5.337], [-0.011, 5.342, -5.355], [-0.001, -0.009, -5.343], [1.541, 2.672, -5.335], [3.069, 5.319, -5.351], [-6.153, 3.552, -4.719], [3.084, 3.55, -4.72], [-3.079, 3.564, -4.72], [-1.547, 6.214, -4.721], [-1.543, 0.887, -4.72], [-0.003, 3.56, -4.718], [1.536, 6.218, -4.722], [-6.153, 3.553, -2.831], [3.077, 3.553, -2.831], [-3.077, 3.553, -2.831], [-1.538, 6.217, -2.831], [-1.538, 0.888, -2.831], [0.0, 3.553, -2.831], [1.538, 6.217, -2.831], [0.0, 1.776, -2.204], [1.538, 4.441, -2.204], [-4.615, 4.441, -2.204], [4.615, 4.441, -2.204], [-3.077, 1.776, -2.204], [-1.538, 4.441, -2.204], [0.0, 7.105, -2.204], [0.0, 1.776, -0.317], [1.538, 4.441, -0.317], [-4.615, 4.441, -0.317], [4.615, 4.441, -0.317], [-3.077, 1.776, -0.317], [-1.538, 4.441, -0.317], [0.0, 7.105, -0.317], [-4.615, 2.664, 0.307], [-3.077, 5.329, 0.307], [-1.538, 2.664, 0.307], [0.0, 5.329, 0.307], [0.0, 0.0, 0.307], [1.538, 2.664, 0.307], [3.077, 5.329, 0.307], [-4.615, 2.664, 2.2], [-3.077, 5.329, 2.2], [-1.538, 2.664, 2.2], [0.0, 5.329, 2.2], [0.0, 0.0, 2.2], [1.538, 2.664, 2.2], [3.077, 5.329, 2.2], [0.0, 1.776, 2.831], [1.538, 4.441, 2.831], [-4.615, 4.441, 2.831], [4.615, 4.441, 2.831], [-3.077, 1.776, 2.831], [-1.538, 4.441, 2.831], [0.0, 7.105, 2.831], [0.005, 1.785, 4.727], [1.543, 4.436, 4.727], [-4.623, 4.443, 4.728], [4.612, 4.433, 4.72], [-3.077, 1.779, 4.698], [-1.527, 4.444, 4.72], [-0.006, 7.116, 4.72], [-6.161, 3.554, 5.379], [3.083, 3.549, 5.379], [-3.072, 3.554, 5.314], [-1.538, 6.219, 5.353], [-1.542, 0.888, 5.312], [0.004, 3.562, 5.378], [1.538, 6.224, 5.314], [-1.554, 0.888, 7.174], [1.541, 6.24, 7.176], [-3.063, 3.546, 7.176], [-1.539, 6.222, 7.244], [0.035, 3.557, 7.302], [-6.17, 3.585, 7.304], [3.061, 3.529, 7.302], [-1.543, 2.65, 7.817], [-4.593, 2.674, 7.82], [3.062, 5.351, 7.818], [-3.042, 5.285, 7.869], [0.024, 5.387, 7.87], [6.093, 5.327, 7.869], [1.54, 2.669, 7.948], [-1.664, 2.39, 9.677], [2.917, 5.606, 9.677], [-4.306, 2.687, 9.681], [5.81, 5.381, 9.739], [-2.959, 5.023, 9.74], [0.216, 5.587, 9.739], [1.552, 2.669, 10.238], [4.028, 4.155, 11.108], [-0.986, 4.082, 11.106], [-6.122, 2.43, 11.092], [-3.637, 4.081, 12.163], [1.406, 5.486, 12.149], [-0.828, 1.146, 12.162], [1.55, 2.764, 12.991], [-1.54, 6.222, 13.037], [-3.071, 1.783, 13.577], [-0.975, 3.642, 14.035], [-5.755, 2.694, 13.98], [3.656, 4.368, 14.038], [-0.526, 0.888, 14.965], [1.011, 5.334, 14.923], [-3.602, 4.414, 14.95], [-1.53, 6.222, 15.822], [1.567, 2.698, 15.892], [-3.021, 1.778, 16.121], [-0.934, 3.544, 16.96], [-5.658, 2.726, 16.777], [3.614, 4.424, 16.984], [-0.439, 0.928, 17.804], [1.097, 5.341, 17.713], [-3.555, 4.452, 17.744], [-1.493, 6.198, 18.496], [1.64, 2.726, 18.723], [-2.905, 1.859, 18.819]]}}, {"contact_face": "(111)", "contact_strains_percent": [-0.7, -0.7], "area_angstrom2": 73.8, "formula": "C72Pt28Sc27Si79", "electron_barrier_eV": 1.88, "hole_barrier_eV": 1.03, "interface_energy_J_per_m2": 1.62, "rough_electron_barrier_at_the_opposite_face_eV": 1.13, "k_mesh": [4, 4, 1], "largest_force_eV_per_angstrom": 0.074, "relaxation_settled": true, "thickest_mixed_layer_angstrom": 0.3, "contact_atoms": 55, "contact_atoms_over_3.6_angstrom_from_the_semiconductors": 35, "structure_from_the_learned_potential": {"lattice_angstrom": [[9.23, 0.0, 0.0], [4.615, 7.993, 0.0], [2.217, 1.105, 35.421]], "species": ["Sc", "Sc", "Sc", "Sc", "Pt", "Pt", "Pt", "Sc", "Sc", "Sc", "Sc", "Pt", "Pt", "Pt", "Pt", "Si", "Si", "Pt", "Si", "Si", "Si", "Si", "Si", "Si", "Si", "Si", "Si", "C", "C", "C", "C", "C", "C", "C", "C", "C", "Si", "Si", "Si", "Si", "Si", "Si", "Si", "Si", "Si", "C", "C", "C", "C", "C", "C", "C", "C", "C", "Si", "Si", "Si", "Si", "Si", "Si", "Si", "Si", "Si", "C", "C", "C", "C", "C", "C", "C", "C", "C", "Si", "Si", "Si", "Si", "Si", "Si", "Si", "Si", "Si", "C", "C", "C", "C", "C", "C", "C", "C", "C", "Si", "Si", "Si", "Si", "Si", "Si", "Si", "Si", "Si", "C", "C", "C", "C", "C", "C", "C", "C", "C", "Si", "Si", "Si", "Si", "Si", "Si", "Si", "Si", "Si", "C", "C", "C", "C", "C", "C", "C", "C", "C", "Si", "Si", "Si", "Si", "Si", "Si", "Si", "Si", "Si", "C", "C", "C", "C", "C", "C", "C", "C", "C", "Si", "Si", "Si", "Si", "Si", "Si", "Si", "Si", "Si", "C", "C", "C", "C", "C", "C", "C", "C", "C", "Si", "Si", "Si", "Si", "Si", "Sc", "Sc", "Sc", "Pt", "Pt", "Pt", "Pt", "Sc", "Sc", "Sc", "Sc", "Pt", "Pt", "Pt", "Pt", "Sc", "Sc", "Sc", "Sc", "Pt", "Pt", "Pt", "Pt", "Sc", "Sc", "Sc", "Sc", "Pt", "Pt", "Pt", "Pt", "Sc", "Sc", "Sc", "Sc", "Pt", "Pt", "Pt", "Pt"], "cartesian_positions_angstrom": [[6.267, 0.901, -15.524], [3.912, 4.982, -15.529], [8.488, 4.9, -15.686], [1.544, 0.896, -15.209], [10.85, 3.775, -14.909], [8.685, 7.509, -14.904], [6.225, 3.6, -14.888], [3.933, 2.28, -13.585], [5.964, 6.016, -13.395], [8.186, 2.175, -13.392], [10.672, 6.17, -13.41], [8.292, 4.806, -12.782], [5.827, 0.8, -12.7], [3.6, 4.666, -12.701], [12.973, 7.501, -12.893], [8.208, 7.5, -12.584], [10.592, 3.377, -12.589], [1.635, 0.96, -12.238], [12.37, 7.144, -10.569], [6.141, 1.737, -10.492], [4.572, 4.453, -10.493], [7.73, 4.466, -10.479], [10.79, 4.397, -10.404], [9.2, 7.149, -10.406], [9.289, 1.755, -10.311], [6.163, 7.168, -10.312], [3.025, 1.748, -10.278], [6.15, 3.554, -9.907], [10.787, 6.231, -9.924], [7.702, 0.892, -9.806], [4.62, 6.228, -9.806], [7.69, 6.225, -9.748], [9.234, 3.551, -9.749], [4.605, 0.905, -9.728], [3.084, 3.539, -9.728], [1.533, 0.886, -9.552], [6.151, 3.554, -7.949], [10.775, 6.223, -7.942], [7.693, 0.886, -7.897], [4.612, 6.221, -7.897], [7.694, 6.22, -7.862], [9.232, 3.555, -7.862], [4.613, 0.894, -7.847], [3.08, 3.55, -7.847], [1.535, 0.887, -7.725], [10.772, 7.988, -7.28], [12.301, 5.337, -7.28], [7.681, 2.667, -7.278], [6.149, 5.322, -7.277], [9.243, 5.337, -7.273], [4.628, 2.673, -7.254], [13.825, 7.983, -7.225], [7.704, 7.986, -7.206], [10.767, 2.68, -7.207], [-0.011, -0.006, -5.337], [1.538, 2.675, -5.326], [3.075, 5.335, -5.365], [3.086, -0.005, -5.325], [4.624, 2.671, -5.354], [6.152, 5.324, -5.366], [6.157, -0.004, -5.365], [7.687, 2.667, -5.366], [9.237, 5.334, -5.362], [7.686, 0.892, -4.724], [9.224, 3.558, -4.724], [10.771, 6.218, -4.726], [1.537, 0.887, -4.716], [3.082, 3.558, -4.722], [4.616, 6.211, -4.724], [4.623, 0.891, -4.722], [6.157, 3.554, -4.724], [7.692, 6.209, -4.724], [7.692, 0.888, -2.831], [9.23, 3.553, -2.831], [10.768, 6.217, -2.831], [1.538, 0.888, -2.831], [3.077, 3.553, -2.831], [4.615, 6.217, -2.831], [4.615, 0.888, -2.831], [6.153, 3.553, -2.831], [7.692, 6.217, -2.831], [6.153, 1.776, -2.204], [7.692, 4.441, -2.204], [9.23, 7.105, -2.204], [9.23, 1.776, -2.204], [10.768, 4.441, -2.204], [12.307, 7.105, -2.204], [3.077, 1.776, -2.204], [4.615, 4.441, -2.204], [6.153, 7.105, -2.204], [6.153, 1.776, -0.317], [7.692, 4.441, -0.317], [9.23, 7.105, -0.317], [9.23, 1.776, -0.317], [10.768, 4.441, -0.317], [12.307, 7.105, -0.317], [3.077, 1.776, -0.317], [4.615, 4.441, -0.317], [6.153, 7.105, -0.317], [0.0, 0.0, 0.307], [1.538, 2.664, 0.307], [3.077, 5.329, 0.307], [3.077, 0.0, 0.307], [4.615, 2.664, 0.307], [6.153, 5.329, 0.307], [6.153, 0.0, 0.307], [7.692, 2.664, 0.307], [9.23, 5.329, 0.307], [0.0, 0.0, 2.2], [1.538, 2.664, 2.2], [3.077, 5.329, 2.2], [3.077, 0.0, 2.2], [4.615, 2.664, 2.2], [6.153, 5.329, 2.2], [6.153, 0.0, 2.2], [7.692, 2.664, 2.2], [9.23, 5.329, 2.2], [6.153, 1.776, 2.831], [7.692, 4.441, 2.831], [9.23, 7.105, 2.831], [9.23, 1.776, 2.831], [10.768, 4.441, 2.831], [12.307, 7.105, 2.831], [3.077, 1.776, 2.831], [4.615, 4.441, 2.831], [6.153, 7.105, 2.831], [6.153, 1.759, 4.733], [7.692, 4.442, 4.716], [9.225, 7.115, 4.731], [9.235, 1.761, 4.731], [10.768, 4.448, 4.71], [12.311, 7.115, 4.73], [3.071, 1.761, 4.732], [4.614, 4.441, 4.716], [6.153, 7.105, 4.73], [7.698, 0.892, 5.373], [9.231, 3.551, 5.312], [10.768, 6.224, 5.325], [1.538, 0.872, 5.371], [3.076, 3.551, 5.314], [4.62, 6.212, 5.36], [4.609, 0.891, 5.374], [6.153, 3.546, 5.329], [7.686, 6.212, 5.361], [6.152, 3.541, 7.201], [9.267, 3.527, 7.188], [3.038, 3.527, 7.19], [10.767, 6.294, 7.222], [4.624, 6.235, 7.267], [7.681, 6.235, 7.268], [7.683, 0.862, 7.321], [4.622, 0.862, 7.323], [1.538, 0.848, 7.319], [12.289, 5.336, 7.784], [9.246, 5.335, 7.783], [1.537, 2.642, 7.819], [6.154, 0.011, 7.878], [4.598, 2.69, 7.846], [7.707, 2.69, 7.844], [6.152, 5.292, 7.874], [4.608, 7.976, 7.937], [7.698, 7.976, 7.942], [9.548, 4.973, 9.582], [11.987, 4.976, 9.584], [4.473, 3.105, 9.69], [7.834, 3.107, 9.686], [6.156, 4.87, 9.737], [1.542, 2.548, 10.049], [13.231, 7.56, 10.072], [8.306, 7.562, 10.081], [10.768, 6.218, 11.27], [3.752, 1.875, 11.565], [8.561, 1.874, 11.551], [6.159, 6.345, 11.53], [8.328, 4.665, 12.052], [3.992, 4.662, 12.043], [6.155, 0.813, 12.056], [1.54, 0.719, 12.713], [10.778, 3.406, 13.104], [13.025, 7.333, 13.069], [8.515, 7.338, 13.098], [6.156, 3.354, 13.446], [8.451, 2.054, 14.292], [10.767, 6.015, 13.983], [3.858, 2.042, 14.332], [6.162, 6.029, 14.262], [1.553, 0.735, 15.534], [3.792, 4.738, 14.84], [6.152, 0.612, 14.868], [8.526, 4.748, 14.884], [6.131, 3.373, 16.12], [8.474, 7.361, 16.029], [10.773, 3.404, 16.038], [13.047, 7.347, 15.974], [8.444, 2.023, 17.144], [10.723, 6.022, 16.939], [3.794, 2.021, 17.338], [6.128, 6.068, 17.125], [3.829, 4.686, 17.829], [1.532, 0.717, 18.195], [8.423, 4.692, 17.87], [6.117, 0.71, 17.83], [6.073, 3.334, 19.007], [8.434, 7.451, 19.085], [10.819, 3.325, 19.083], [13.046, 7.361, 18.857]]}, "structure_relaxed_in_r2scan": {"lattice_angstrom": [[9.23, 0.0, 0.0], [4.615, 7.993, 0.0], [2.254, 1.157, 35.452]], "species": ["Sc", "Sc", "Sc", "Sc", "Pt", "Pt", "Pt", "Sc", "Sc", "Sc", "Sc", "Pt", "Pt", "Pt", "Pt", "Si", "Si", "Pt", "Si", "Si", "Si", "Si", "Si", "Si", "Si", "Si", "Si", "C", "C", "C", "C", "C", "C", "C", "C", "C", "Si", "Si", "Si", "Si", "Si", "Si", "Si", "Si", "Si", "C", "C", "C", "C", "C", "C", "C", "C", "C", "Si", "Si", "Si", "Si", "Si", "Si", "Si", "Si", "Si", "C", "C", "C", "C", "C", "C", "C", "C", "C", "Si", "Si", "Si", "Si", "Si", "Si", "Si", "Si", "Si", "C", "C", "C", "C", "C", "C", "C", "C", "C", "Si", "Si", "Si", "Si", "Si", "Si", "Si", "Si", "Si", "C", "C", "C", "C", "C", "C", "C", "C", "C", "Si", "Si", "Si", "Si", "Si", "Si", "Si", "Si", "Si", "C", "C", "C", "C", "C", "C", "C", "C", "C", "Si", "Si", "Si", "Si", "Si", "Si", "Si", "Si", "Si", "C", "C", "C", "C", "C", "C", "C", "C", "C", "Si", "Si", "Si", "Si", "Si", "Si", "Si", "Si", "Si", "C", "C", "C", "C", "C", "C", "C", "C", "C", "Si", "Si", "Si", "Si", "Si", "Sc", "Sc", "Sc", "Pt", "Pt", "Pt", "Pt", "Sc", "Sc", "Sc", "Sc", "Pt", "Pt", "Pt", "Pt", "Sc", "Sc", "Sc", "Sc", "Pt", "Pt", "Pt", "Pt", "Sc", "Sc", "Sc", "Sc", "Pt", "Pt", "Pt", "Pt", "Sc", "Sc", "Sc", "Sc", "Pt", "Pt", "Pt", "Pt"], "cartesian_positions_angstrom": [[6.221, 0.913, -15.621], [3.905, 4.937, -15.619], [8.462, 4.865, -15.67], [1.511, 0.856, -15.214], [10.838, 3.798, -14.878], [8.722, 7.447, -14.874], [6.183, 3.565, -14.871], [3.923, 2.264, -13.602], [6.016, 5.996, -13.402], [8.203, 2.2, -13.392], [10.813, 6.234, -13.507], [8.451, 4.882, -12.753], [5.872, 0.843, -12.737], [3.679, 4.662, -12.747], [13.07, 7.54, -12.804], [8.27, 7.504, -12.574], [10.632, 3.418, -12.568], [1.685, 0.972, -12.248], [12.353, 7.138, -10.534], [6.146, 1.739, -10.501], [4.575, 4.458, -10.504], [7.729, 4.464, -10.492], [10.772, 4.395, -10.388], [9.193, 7.138, -10.39], [9.263, 1.752, -10.333], [6.146, 7.155, -10.328], [3.029, 1.753, -10.285], [6.15, 3.555, -9.915], [10.775, 6.224, -9.892], [7.688, 0.888, -9.784], [4.61, 6.22, -9.788], [7.677, 6.222, -9.746], [9.222, 3.542, -9.742], [4.602, 0.903, -9.734], [3.08, 3.54, -9.734], [1.521, 0.883, -9.586], [6.149, 3.553, -7.948], [10.768, 6.219, -7.931], [7.687, 0.887, -7.887], [4.609, 6.218, -7.888], [7.682, 6.218, -7.863], [9.222, 3.547, -7.862], [4.609, 0.896, -7.855], [3.079, 3.547, -7.855], [1.528, 0.886, -7.749], [10.765, 7.986, -7.27], [12.297, 5.333, -7.27], [7.675, 2.665, -7.266], [6.144, 5.319, -7.268], [9.233, 5.333, -7.269], [4.625, 2.672, -7.252], [13.823, 7.983, -7.22], [7.696, 7.988, -7.212], [10.764, 2.676, -7.212], [-0.013, -0.006, -5.337], [1.536, 2.672, -5.332], [3.071, 5.333, -5.362], [3.081, -0.004, -5.332], [4.621, 2.67, -5.354], [6.148, 5.322, -5.362], [6.152, -0.005, -5.362], [7.682, 2.666, -5.362], [9.232, 5.332, -5.362], [7.684, 0.89, -4.723], [9.222, 3.556, -4.724], [10.767, 6.217, -4.726], [1.534, 0.887, -4.717], [3.079, 3.557, -4.722], [4.612, 6.212, -4.723], [4.619, 0.89, -4.722], [6.153, 3.554, -4.722], [7.689, 6.21, -4.724], [7.692, 0.888, -2.831], [9.23, 3.553, -2.831], [10.768, 6.217, -2.831], [1.538, 0.888, -2.831], [3.077, 3.553, -2.831], [4.615, 6.217, -2.831], [4.615, 0.888, -2.831], [6.153, 3.553, -2.831], [7.692, 6.217, -2.831], [6.153, 1.776, -2.204], [7.692, 4.441, -2.204], [9.23, 7.105, -2.204], [9.23, 1.776, -2.204], [10.768, 4.441, -2.204], [12.307, 7.105, -2.204], [3.077, 1.776, -2.204], [4.615, 4.441, -2.204], [6.153, 7.105, -2.204], [6.153, 1.776, -0.317], [7.692, 4.441, -0.317], [9.23, 7.105, -0.317], [9.23, 1.776, -0.317], [10.768, 4.441, -0.317], [12.307, 7.105, -0.317], [3.077, 1.776, -0.317], [4.615, 4.441, -0.317], [6.153, 7.105, -0.317], [0.0, 0.0, 0.307], [1.538, 2.664, 0.307], [3.077, 5.329, 0.307], [3.077, 0.0, 0.307], [4.615, 2.664, 0.307], [6.153, 5.329, 0.307], [6.153, 0.0, 0.307], [7.692, 2.664, 0.307], [9.23, 5.329, 0.307], [0.0, 0.0, 2.2], [1.538, 2.664, 2.2], [3.077, 5.329, 2.2], [3.077, 0.0, 2.2], [4.615, 2.664, 2.2], [6.153, 5.329, 2.2], [6.153, 0.0, 2.2], [7.692, 2.664, 2.2], [9.23, 5.329, 2.2], [6.153, 1.776, 2.831], [7.692, 4.441, 2.831], [9.23, 7.105, 2.831], [9.23, 1.776, 2.831], [10.768, 4.441, 2.831], [12.307, 7.105, 2.831], [3.077, 1.776, 2.831], [4.615, 4.441, 2.831], [6.153, 7.105, 2.831], [6.154, 1.764, 4.728], [7.693, 4.444, 4.714], [9.227, 7.114, 4.733], [9.237, 1.762, 4.725], [10.77, 4.449, 4.707], [12.312, 7.113, 4.73], [3.075, 1.761, 4.728], [4.615, 4.443, 4.714], [6.155, 7.102, 4.728], [7.695, 0.893, 5.367], [9.232, 3.552, 5.304], [10.77, 6.226, 5.334], [1.541, 0.87, 5.359], [3.077, 3.552, 5.307], [4.619, 6.212, 5.365], [4.617, 0.892, 5.378], [6.153, 3.547, 5.322], [7.689, 6.212, 5.366], [6.154, 3.548, 7.186], [9.265, 3.531, 7.168], [3.044, 3.529, 7.172], [10.771, 6.281, 7.227], [4.626, 6.233, 7.273], [7.685, 6.234, 7.276], [7.687, 0.875, 7.294], [4.629, 0.868, 7.315], [1.542, 0.845, 7.287], [12.284, 5.328, 7.807], [9.255, 5.328, 7.801], [1.538, 2.642, 7.784], [6.167, 0.004, 7.929], [4.601, 2.692, 7.84], [7.707, 2.695, 7.831], [6.154, 5.288, 7.877], [4.611, 7.988, 7.922], [7.7, 7.986, 7.936], [9.556, 4.88, 9.588], [11.967, 4.873, 9.595], [4.463, 3.084, 9.679], [7.832, 3.076, 9.674], [6.156, 4.872, 9.734], [1.536, 2.362, 9.954], [12.939, 7.573, 9.932], [8.481, 7.56, 10.01], [10.749, 6.198, 11.264], [3.794, 1.819, 11.543], [8.527, 1.797, 11.511], [6.174, 6.418, 11.457], [8.247, 4.66, 11.998], [4.061, 4.68, 11.993], [6.152, 0.804, 12.154], [1.543, 0.751, 12.74], [10.772, 3.4, 13.11], [13.017, 7.321, 13.05], [8.493, 7.326, 13.097], [6.151, 3.344, 13.449], [8.461, 2.086, 14.266], [10.742, 6.004, 13.985], [3.844, 2.08, 14.343], [6.156, 6.053, 14.19], [1.544, 0.778, 15.539], [3.798, 4.786, 14.844], [6.167, 0.61, 14.923], [8.493, 4.787, 15.014], [6.092, 3.384, 16.125], [8.454, 7.412, 16.02], [10.785, 3.427, 16.061], [13.058, 7.364, 15.954], [8.389, 2.104, 17.056], [10.714, 6.051, 16.924], [3.765, 2.033, 17.328], [6.151, 6.058, 17.038], [3.833, 4.712, 17.853], [1.524, 0.736, 18.184], [8.43, 4.731, 17.899], [6.115, 0.73, 17.862], [6.02, 3.34, 19.032], [8.444, 7.498, 19.139], [10.856, 3.318, 19.166], [13.049, 7.379, 18.826]]}}], "notes_on_the_results": {"notes": ["the search could add or remove atoms at the chemical potentials given, as if from a reservoir, and the interface energy includes what that gained; had the two crystals been their only source, with pure elements left over, the same cells would give 2.05 J/m², or less if those elements reacted in turn"]}, "run_times": ["structure search with the learned potential PET-MAD, 2 runs (160 to 206 atoms): 707 to 1,091 s each on 16 vCPUs (AMD EPYC).", "r²SCAN relaxation in our DFT code, 2 runs (160 to 206 atoms): 110 to 231 s each on 16 vCPUs (AMD EPYC).", "r²SCAN single point in our DFT code (160 atoms): 883 s on 16 vCPUs (Intel Xeon).", "r²SCAN single point in our DFT code (206 atoms): 196 s on 16 vCPUs (AMD EPYC)."]}